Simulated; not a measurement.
{"molecule": "CoEt(CO)4", "what": "How tetracarbonyl(ethyl)cobalt ionises, takes up an electron and breaks into ions, in the gas", "formula": "C6H5CoO4", "ligands": {"Et": "ethyl", "CO": "carbonyl"}, "about": "Each species is calculated as one molecule in vacuum, in its lowest form found. Molecules are chosen to fill series, and some have never been made.", "series": ["The ions of Co(CO)4X, in the gas", "Ions by the loss of X from Co(CO)4X, in the gas", "Ions by the loss of CO from Co(CO)4X, in the gas"], "method": {"program": "PySCF 2.15.1, with density fitting. Our own code converges most of its orbitals, by direct minimisation, moves the atoms, and does some of its sums in a faster order.", "structures": "Relaxed in ωB97X-D3(BJ) and def2-TZVP (def2-SVP on C and H past 12 atoms), with core potentials beyond Kr, and with diffuse s and p functions for an anion. Differences of its forces gave the harmonic vibrations. Hirshfeld's charges and spins rest on spherical, spin-restricted Hartree–Fock atoms in their ground configurations, with fractional fillings.", "search": "A neutral's shapes, conformers and spins were searched with the learned potential OrbMol-v2, and then with DFT. Each ion was relaxed in its likely spins, first in def2-SVP, from the neutral's structure, from forms that the potential proposed and, with up to 8 atoms, from stretched and bent ones. It's the lowest form that any start reached, even if its bonds changed. Other isomers weren't searched for, and may lie lower.", "energies": "Differences of single points on those structures, with all electrons and scalar relativity (X2C), in x2c-TZVPPall with diffuse s, p and d functions (on H, x2c-TZVPall with a diffuse s). Each electronic state is the lowest found in ωB97X-D3(BJ), and the other methods start from it. Open shells are unrestricted, and so is a singlet where that was found to lower it. The main method is ωB97M-V, whose VV10 term is added after convergence, and B2GP-PLYP is a double hybrid. Each species has the spin that is lowest in ωB97M-V, unless all three other functionals put another lower. PBE0, and r²SCAN more so, tend to spread a hole or an extra electron too widely, which makes such ions too stable. An anion counts only if it holds its electron, in ωB97M-V and at its own structure, since the energy of one that doesn't depends on the basis.", "shared_terms": "Every method's value includes the same spin–orbit shift, from two-component X2C with Boettger's screening, in a split-valence basis, with 30% exact and 70% non-collinear Slater exchange, whose spin part is scaled where a transition metal's spin would otherwise change. In tests that scaling itself lowered a state by up to 0.14 eV (2% of an ionisation energy), and which states had it isn't recorded. The shift can also miss much of a degenerate level's lowering, which matters most in small radicals of heavy metals. Adiabatic values and thresholds are for 0 K, with the same unscaled zero-point energies. Vertical ones have none. An affinity is positive where the anion lies below the neutral.", "neutrals_whose_search_was_refined_in_PBE0-D3(BJ)_in_dft": ["CoEt(CO)4", "Co(CO)4", "C2H5", "CoEt(CO)3", "CO"]}, "checks_against_measurements": ["On 24 measured vertical ionisation energies of transition metals' compounds (d⁰ and d¹⁰ halides and oxides, metallocenes and two carbonyls), ωB97M-V is off by a mean of 0.22 eV (2.3%), which passes the limit of 5% that was set beforehand, as do its trends. It had no case like this one, so this counts as unchecked.", "On 23 measured adiabatic ionisation energies of transition metals' compounds (small oxides, carbonyls, Cp compounds and three monofluorides), ωB97M-V is off by a mean of 0.22 eV (2.9%), which passes the limit of 5% that was set beforehand, as do its trends. It had no case like this one, so this counts as unchecked.", "On 36 measured adiabatic electron affinities of transition metals' compounds (mostly oxides and carbonyls, with only two halides), ωB97M-V is off by a mean of 0.20 eV (9.8%), which passes the limit of 12% that was set beforehand, as do its trends. It had no case like this one, so this counts as unchecked.", "On 14 measured vertical detachment energies (two thirds of them of metal halides' closed-shell anions), ωB97M-V is off by a mean of 0.13 eV (2.7%), but that is too few to judge. It gave no value for 1 more. Its mean signed error is -2.0%, and its largest is 0.22 eV. Its differences between related molecules are 17% off, and 5 of the 5 that are clearly not zero have the right sign. The other methods' mean errors are PBE0-D3(BJ) 11.1% on 14, r²SCAN-D4 15.0% on 14, B2GP-PLYP-D3(BJ) 5.4% on 14, CCSD(T) 1.2% on 14.", "On 16 measured thresholds of dissociative ionisation (of halomethanes, three hydrides and three carbonyls), ωB97M-V is off by a mean of 0.25 eV (2.1%), which passes the limit of 3% that was set beforehand, as do its trends. It had no case like this one, so this counts as unchecked.", "Vertical affinities and the other thresholds have no check of their own."], "check_of_the_search": "120 of these molecules, of up to 25 atoms, were drawn at random and calculated again from other starts, with twice the search. Of 63 main-group ones, 59 kept their ionisation energies and adiabatic affinity within 0.05 eV (about 0.5% of an ionisation energy), and in 1 a value changed by over 0.2 eV or only one search found the ion. Of 57 with a transition metal, 54 kept their ionisation energies and adiabatic affinity within 0.05 eV (about 0.5% of an ionisation energy), and in none a value changed by over 0.2 eV or only one search found the ion.", "check_in_a_second_code": "Psi4 1.11 repeated ωB97M-V's single points for 56 small molecules drawn at random, from its own first guess and with no search for the electronic state. Of 99 adiabatic ionisation energies and affinities, 88 agree within 0.02 eV (about 0.2% of an ionisation energy, or 1% of an affinity), and 9 differ by over 0.1 eV. In 8 of those Psi4's total energies are the higher, as they would be if it stopped in a higher state. The median difference is 0.3 meV. ", "doubts": ["Some of these results are doubtful; see the notes after them."], "ionisation": {"vertical_ionisation_energy": {"eV": {"ωB97M-V": 8.14, "PBE0-D3(BJ)": 8.27, "r²SCAN-D4": 8.59, "B2GP-PLYP-D3(BJ)": 9.65}, "agreement": "They agree on its sign, and span 1.51 eV (19% of ωB97M-V's).", "of_which_eV": {"spin–orbit": -0.01}}, "adiabatic_ionisation_energy": {"eV": {"ωB97M-V": 7.23, "PBE0-D3(BJ)": 7.5, "r²SCAN-D4": 8.02, "B2GP-PLYP-D3(BJ)": 9.14}, "agreement": "They agree on its sign, and span 1.91 eV (26% of ωB97M-V's).", "of_which_eV": {"zero-point": -0.05, "spin–orbit": 0.0}}, "the_ion's_relaxation_from_the_neutral's_structure_in_ωB97M-V_eV": -0.87, "the_orbital_that_is_emptied_in_ωB97M-V": {"percent_on": {"Co 3d": 66, "C 2p": 14, "O 2p": 10, "C 2s": 5}, "rms_radius_Å": 1.4, "without_that_electron_it_is_a": "doublet"}}, "attachment": {"adiabatic_electron_affinity": {"the_ion_is": "rearranged", "eV": {"ωB97M-V": 1.02, "PBE0-D3(BJ)": 1.37, "r²SCAN-D4": 1.44, "B2GP-PLYP-D3(BJ)": -0.5}, "agreement": "They disagree on its sign, and span 1.94 eV (190% of ωB97M-V's).", "of_which_eV": {"zero-point": 0.05, "spin–orbit": 0.0}}, "anion's_vertical_detachment_energy": {"the_ion_is": "rearranged", "eV": {"ωB97M-V": 2.34, "PBE0-D3(BJ)": 2.37, "r²SCAN-D4": 2.37, "B2GP-PLYP-D3(BJ)": 1.91}, "agreement": "They agree on its sign, and span 0.46 eV (20% of ωB97M-V's).", "of_which_eV": {"spin–orbit": 0.0}}, "the_extra_electron's_orbital_in_the_relaxed_anion_in_ωB97M-V": {"percent_on": {"C 2p": 43, "O 2p": 22, "Co 3d": 14, "C 2s": 10, "beyond the free atoms' filled and partly filled shells": 7}, "rms_radius_Å": 2.2, "note": "One of the two states is a broken-symmetry singlet, which can make this orbital too local.", "without_that_electron_it_is_a": "singlet"}, "notes": ["At the neutral's structure, CoEt(CO)4⁻ isn't bound in these calculations, so no vertical affinity is given.", "CoEt(CO)4⁻ has 1 stretched or broken Co–C bond (2.86 Å) and 1 new C–C contact at a bonding distance (1.56 Å).", "A spectrum is unlikely to show the adiabatic value, since that form is so unlike the neutral, and a barrier may lie between them.", "In the search's def2-SVP, the lowest form with the neutral's bonds is a doublet 0.7 eV higher, which may not be a minimum."]}, "breaking": {"a_threshold_is": "The least energy that an electron has to bring, for two parts at rest in their lowest forms. An ion can appear later than that, since no barrier or rate of breaking is calculated, and attachment happens only at the molecule's resonances, which aren't calculated either. A negative threshold means that the step gives out energy. To break a bond into neutrals or an ion pair, an electron usually has to excite the molecule first, which can take several eV more than the energy given. Only the breaks that are listed were calculated, and another, such as one within a ligand or the loss of H2 or HX, may need less.", "breaks": [{"parts": [{"species": "Co(CO)4", "name": "tetracarbonylcobalt", "spins": {"Co(CO)4": "doublet", "Co(CO)4⁺": "triplet", "Co(CO)4⁻": "singlet"}, "in_ωB97M-V_eV": {"adiabatic ionisation energy": 7.02, "adiabatic electron affinity": 2.27}}, {"species": "C2H5", "name": "ethyl radical", "spins": {"C2H5": "doublet", "C2H5⁺": "singlet", "C2H5⁻": "singlet"}, "in_ωB97M-V_eV": {"adiabatic ionisation energy": 7.99, "adiabatic electron affinity": -0.24}}], "thresholds": [{"bond dissociation energy at 0 K": "CoEt(CO)4 → Co(CO)4 + C2H5", "eV": {"ωB97M-V": 1.46, "PBE0-D3(BJ)": 1.41, "r²SCAN-D4": 1.55, "B2GP-PLYP-D3(BJ)": 2.88}, "agreement": "They agree on its sign, and span 1.47 eV (101% of ωB97M-V's).", "of_which_eV": {"zero-point": -0.23, "spin–orbit": 0.0}}, {"dissociative ionisation": "e⁻ + CoEt(CO)4 → Co(CO)4⁺ + C2H5 + 2 e⁻", "eV": {"ωB97M-V": 8.48, "PBE0-D3(BJ)": 8.82, "r²SCAN-D4": 9.66, "B2GP-PLYP-D3(BJ)": 10.51}, "agreement": "They agree on its sign, and span 2.03 eV (24% of ωB97M-V's).", "of_which_eV": {"zero-point": -0.27, "spin–orbit": 0.0}, "dissociation_energy_of_CoEt(CO)4⁺_into_these_in_ωB97M-V_eV": 1.25}, {"dissociative ionisation": "e⁻ + CoEt(CO)4 → Co(CO)4 + C2H5⁺ + 2 e⁻", "eV": {"ωB97M-V": 9.46, "PBE0-D3(BJ)": 9.57, "r²SCAN-D4": 9.84, "B2GP-PLYP-D3(BJ)": 10.97}, "agreement": "They agree on its sign, and span 1.51 eV (16% of ωB97M-V's).", "of_which_eV": {"zero-point": -0.19, "spin–orbit": 0.0}, "dissociation_energy_of_CoEt(CO)4⁺_into_these_in_ωB97M-V_eV": 2.23}, {"dissociative attachment": "e⁻ + CoEt(CO)4 → Co(CO)4⁻ + C2H5", "eV": {"ωB97M-V": -0.81, "PBE0-D3(BJ)": -1.13, "r²SCAN-D4": -1.5, "B2GP-PLYP-D3(BJ)": -3.44}, "agreement": "They agree on its sign, and span 2.63 eV (325% of ωB97M-V's).", "of_which_eV": {"zero-point": -0.2, "spin–orbit": 0.0}, "dissociation_energy_of_CoEt(CO)4⁻_into_these_in_ωB97M-V_eV": 0.2}, {"dissociative attachment": "e⁻ + CoEt(CO)4 → Co(CO)4 + C2H5⁻", "eV": {"ωB97M-V": 1.71, "PBE0-D3(BJ)": 1.79, "r²SCAN-D4": 1.99, "B2GP-PLYP-D3(BJ)": 3.22}, "agreement": "They agree on its sign, and span 1.51 eV (88% of ωB97M-V's).", "of_which_eV": {"zero-point": -0.27, "spin–orbit": 0.0}, "dissociation_energy_of_CoEt(CO)4⁻_into_these_in_ωB97M-V_eV": 2.72}, {"ion pair": "e⁻ + CoEt(CO)4 → Co(CO)4⁻ + C2H5⁺ + e⁻", "eV": {"ωB97M-V": 7.18, "PBE0-D3(BJ)": 7.03, "r²SCAN-D4": 6.79, "B2GP-PLYP-D3(BJ)": 4.64}, "agreement": "They agree on its sign, and span 2.54 eV (35% of ωB97M-V's).", "of_which_eV": {"zero-point": -0.16, "spin–orbit": 0.0}}]}, {"parts": [{"species": "CoEt(CO)3", "name": "tricarbonyl(ethyl)cobalt", "spins": {"CoEt(CO)3": "singlet", "CoEt(CO)3⁺": "doublet", "CoEt(CO)3⁻": "doublet"}, "in_ωB97M-V_eV": {"adiabatic ionisation energy": 6.8, "adiabatic electron affinity, to CoEt(CO)3⁻ (rearranged)": 1.22}, "notes": ["CoEt(CO)3 has 1 further Co–H contact at a bonding distance (1.76 Å).", "CoEt(CO)3⁻ has 1 stretched or broken Co–H bond (3.26 Å)."]}, {"species": "CO", "name": "carbon monoxide", "spins": {"CO": "singlet", "CO⁺": "doublet"}, "in_ωB97M-V_eV": {"adiabatic ionisation energy": 14.21}, "notes": ["No form of CO⁻ was found that holds its electron and lies less than 1 eV above CO, in ωB97X-D3(BJ) and without zero-point energy."]}], "thresholds": [{"bond dissociation energy at 0 K": "CoEt(CO)4 → CoEt(CO)3 + CO", "eV": {"ωB97M-V": 0.85, "PBE0-D3(BJ)": 1.02, "r²SCAN-D4": 1.16, "B2GP-PLYP-D3(BJ)": 1.14}, "agreement": "They agree on its sign, and span 0.31 eV (36% of ωB97M-V's).", "of_which_eV": {"zero-point": -0.11, "spin–orbit": 0.0}}, {"dissociative ionisation": "e⁻ + CoEt(CO)4 → CoEt(CO)3⁺ + CO + 2 e⁻", "eV": {"ωB97M-V": 7.66, "PBE0-D3(BJ)": 8.07, "r²SCAN-D4": 8.7, "B2GP-PLYP-D3(BJ)": 9.75}, "agreement": "They agree on its sign, and span 2.09 eV (27% of ωB97M-V's).", "of_which_eV": {"zero-point": -0.14, "spin–orbit": 0.0}, "dissociation_energy_of_CoEt(CO)4⁺_into_these_in_ωB97M-V_eV": 0.43}, {"dissociative ionisation": "e⁻ + CoEt(CO)4 → CoEt(CO)3 + CO⁺ + 2 e⁻", "eV": {"ωB97M-V": 15.07, "PBE0-D3(BJ)": 15.0, "r²SCAN-D4": 14.99, "B2GP-PLYP-D3(BJ)": 15.16}, "agreement": "They agree on its sign, and span 0.17 eV (1% of ωB97M-V's).", "of_which_eV": {"zero-point": -0.11, "spin–orbit": 0.0}, "dissociation_energy_of_CoEt(CO)4⁺_into_these_in_ωB97M-V_eV": 7.84}, {"dissociative attachment": "e⁻ + CoEt(CO)4 → CoEt(CO)3⁻ (rearranged) + CO", "eV": {"ωB97M-V": -0.36, "PBE0-D3(BJ)": -0.35, "r²SCAN-D4": -0.35, "B2GP-PLYP-D3(BJ)": 1.54}, "agreement": "They disagree on its sign, and span 1.90 eV (528% of ωB97M-V's).", "of_which_eV": {"zero-point": -0.17, "spin–orbit": 0.0}, "dissociation_energy_of_CoEt(CO)4⁻_into_these_in_ωB97M-V_eV": 0.65}, {"ion pair": "e⁻ + CoEt(CO)4 → CoEt(CO)3⁻ (rearranged) + CO⁺ + e⁻", "eV": {"ωB97M-V": 13.85, "PBE0-D3(BJ)": 13.63, "r²SCAN-D4": 13.49, "B2GP-PLYP-D3(BJ)": 15.57}, "agreement": "They agree on its sign, and span 2.08 eV (15% of ωB97M-V's).", "of_which_eV": {"zero-point": -0.17, "spin–orbit": 0.0}}]}], "notes": ["In ωB97M-V the lowest dissociative ionisation here is e⁻ + CoEt(CO)4 → CoEt(CO)3⁺ + CO + 2 e⁻, at 7.66 eV. It's the lowest in the other methods too.", "In ωB97M-V the lowest dissociative attachment here is e⁻ + CoEt(CO)4 → Co(CO)4⁻ + C2H5, at -0.81 eV. It's the lowest in the other methods too."]}, "structures": [{"species": "CoEt(CO)4", "spin": "singlet", "in_ωB97X-D3(BJ)": {"parts": [{"part": "Co", "count": 1, "Hirshfeld_charge_e": -0.04}, {"part": "Et", "count": 1, "distances_Å": {"Co–C": 2.056}, "Hirshfeld_charge_e": -0.07}, {"part": "CO", "count": 1, "distances_Å": {"Co–C": 1.81}, "Hirshfeld_charge_e": 0.05}, {"part": "CO", "count": 3, "distances_Å": {"Co–C": 1.809}, "Hirshfeld_charge_e": 0.02}], "angles_degrees": {"C–Co–C": [84, 85, 95, 96, 118, 122, 180]}, "zero_point_energy_eV": 2.723, "atoms_Å": "Co 0.000 0.000 0.000; C 1.090 1.117 -2.630; C 0.437 -0.113 -2.005; H 0.456 2.014 -2.553; H 1.280 0.946 -3.704; H 2.058 1.361 -2.166; H 1.090 -0.990 -2.143; H -0.505 -0.339 -2.527; C -0.386 0.098 1.766; O -0.628 0.162 2.875; C -0.627 -1.680 -0.237; O -1.004 -2.733 -0.455; C 1.781 0.206 0.201; O 2.913 0.313 0.281; C -1.069 1.369 -0.486; O -1.745 2.215 -0.843"}}, {"species": "CoEt(CO)4⁺", "spin": "doublet", "⟨S²⟩_in_ωB97M-V": 0.8, "spins_relaxed": ["doublet", "quartet"], "starts_relaxed": {"by the learned potential": 42, "by DFT": 4}, "in_ωB97X-D3(BJ)": {"parts": [{"part": "Co", "count": 1, "Hirshfeld_charge_e": 0.12, "Hirshfeld_spin": 1.05}, {"part": "Et", "count": 1, "distances_Å": {"Co–C": 2.026}, "Hirshfeld_charge_e": 0.08, "Hirshfeld_spin": -0.11}, {"part": "CO", "count": 1, "distances_Å": {"Co–C": 1.932}, "Hirshfeld_charge_e": 0.2, "Hirshfeld_spin": 0.0}, {"part": "CO", "count": 1, "distances_Å": {"Co–C": 1.974}, "Hirshfeld_charge_e": 0.19, "Hirshfeld_spin": 0.03}, {"part": "CO", "count": 2, "distances_Å": {"Co–C": 1.901}, "Hirshfeld_charge_e": 0.21, "Hirshfeld_spin": 0.01}], "angles_degrees": {"C–Co–C": [83, 92, 95, 97, 98, 160, 171]}, "zero_point_energy_eV": 2.675, "atoms_Å": "Co 0.000 0.000 0.000; C 0.873 1.100 -2.518; C 0.209 -0.173 -2.008; H 0.273 2.003 -2.323; H 1.003 1.033 -3.611; H 1.874 1.263 -2.088; H 0.807 -1.069 -2.227; H -0.782 -0.333 -2.457; C -0.073 0.427 1.882; O -0.112 0.682 2.975; C -0.844 -1.780 0.121; O -1.311 -2.801 0.076; C 1.811 -0.577 0.017; O 2.875 -0.939 -0.004; C -1.556 0.987 -0.469; O -2.480 1.548 -0.776"}}, {"species": "CoEt(CO)4⁻", "spin": "doublet", "⟨S²⟩_in_ωB97M-V": 0.77, "starts_relaxed": {"by the learned potential": 22, "by DFT": 4}, "in_ωB97X-D3(BJ)": {"parts": [{"part": "Co", "count": 1, "Hirshfeld_charge_e": -0.1, "Hirshfeld_spin": 0.65}, {"part": "Et", "count": 1, "distances_Å": {"Co–C": 2.861}, "Hirshfeld_charge_e": -0.07, "Hirshfeld_spin": 0.07}, {"part": "CO", "count": 2, "distances_Å": {"Co–C": 1.765}, "Hirshfeld_charge_e": -0.16, "Hirshfeld_spin": 0.03}, {"part": "CO", "count": 1, "distances_Å": {"Co–C": 1.802}, "Hirshfeld_charge_e": -0.18, "Hirshfeld_spin": 0.18}, {"part": "CO", "count": 1, "distances_Å": {"Co–C": 1.941}, "Hirshfeld_charge_e": -0.33, "Hirshfeld_spin": 0.04}], "angles_degrees": {"C–Co–C": [31, 96, 104, 105, 107, 109, 113, 118, 140]}, "zero_point_energy_eV": 2.676, "atoms_Å": "Co 0.000 0.000 0.000; C 1.994 1.599 -2.652; C 2.308 0.527 -1.607; H 0.904 1.711 -2.772; H 2.423 1.351 -3.638; H 2.399 2.574 -2.334; H 3.401 0.432 -1.466; H 1.913 -0.450 -1.934; C 0.390 -0.711 1.568; O 0.653 -1.122 2.617; C -1.030 -1.234 -0.815; O -1.740 -2.016 -1.291; C 1.689 0.926 -0.236; O 2.316 1.742 0.428; C -0.996 1.455 -0.029; O -1.617 2.432 -0.010"}}], "notes_on_the_results": {"doubts": ["ωB97M-V lies 0.41 eV outside the other functionals' range for e⁻ + CoEt(CO)4 → CoEt(CO)3⁺ + CO + 2 e⁻ (and over 0.3 eV for 2 more thresholds), so the main value is unsure. In smaller compounds of transition metals where it did so, CCSD(T) usually lay towards the others.", "The double hybrid lies 2.15 eV outside the other functionals' range for e⁻ + CoEt(CO)4 → Co(CO)4⁻ + C2H5⁺ + e⁻ (and over 0.6 eV for the vertical ionisation energy, the adiabatic ionisation energy, the adiabatic electron affinity and 8 more thresholds). Either side may be wrong, as where one determinant describes a species badly.", "In the reference determinant of B2GP-PLYP-D3(BJ), CoEt(CO)4⁺ is a mixture of spins (⟨S²⟩ is 1.17, against 0.75 for a pure doublet), which makes B2GP-PLYP-D3(BJ) less sure.", "In the reference determinant of B2GP-PLYP-D3(BJ), CoEt(CO)4⁻ is a mixture of spins (⟨S²⟩ is 1.36, against 0.75 for a pure doublet), which makes B2GP-PLYP-D3(BJ) less sure.", "In the reference determinant of B2GP-PLYP-D3(BJ), Co(CO)4 is a mixture of spins (⟨S²⟩ is 1.35, against 0.75 for a pure doublet), which makes B2GP-PLYP-D3(BJ) less sure.", "The methods disagree on the spin of Co(CO)4⁺: the singlet is lower in B2GP-PLYP-D3(BJ), by up to 0.09 eV. The relaxed Co(CO)4⁺ is taken as the triplet in every method.", "In the reference determinant of B2GP-PLYP-D3(BJ), CoEt(CO)3⁺ is a mixture of spins (⟨S²⟩ is 1.19, against 0.75 for a pure doublet), which makes B2GP-PLYP-D3(BJ) less sure.", "In the reference determinant of B2GP-PLYP-D3(BJ), CoEt(CO)3⁻ is a mixture of spins (⟨S²⟩ is 1.51, against 0.75 for a pure doublet), which makes B2GP-PLYP-D3(BJ) less sure.", "In the reference determinant of B2GP-PLYP-D3(BJ), CoEt(CO)4⁺ at the neutral's structure is a mixture of spins (⟨S²⟩ is 1.07, against 0.75 for a pure doublet), which makes B2GP-PLYP-D3(BJ) less sure.", "In ωB97M-V, CoEt(CO)4 at the anion's structure is a mixture of spins (⟨S²⟩ is 0.26, against 0.00 for a pure singlet), and no energy is corrected for that."]}, "run_times": ["ωB97X-D3(BJ) relaxations of a neutral species, with its vibrations, and its single points in four functionals and with spin–orbit coupling, and its ions at that structure, its Hartree–Fock orbitals and its dipole in small fields, in PySCF, 3 runs (9 to 16 atoms): 989 to 2,097 s each on 8 vCPUs (AMD EPYC).", "search over the ions' shapes, conformers and spins, with the learned potential OrbMol-v2, 4 runs (7 to 16 atoms): 36 to 113 s each on 4 vCPUs (AMD EPYC).", "ωB97X-D3(BJ) relaxations of a cation, with its vibrations, and its single points in four functionals and with spin–orbit coupling, in PySCF, 3 runs (9 to 16 atoms): 1,910 to 2,717 s each on 8 vCPUs (AMD EPYC, Intel Xeon).", "ωB97X-D3(BJ) relaxations of an anion, with its vibrations, and its single points in four functionals and with spin–orbit coupling, in PySCF, 3 runs (9 to 16 atoms): 1,157 to 4,579 s each on 8 vCPUs (AMD EPYC, Intel Xeon).", "ωB97X-D3(BJ) relaxations of a neutral species, with its vibrations, and its single points in four functionals and with spin–orbit coupling, and its ions at that structure, its Hartree–Fock orbitals and its dipole in small fields, in PySCF, 2 runs (2 to 7 atoms): 21 to 108 s each on 4 vCPUs (AMD EPYC).", "ωB97X-D3(BJ) relaxations of a cation, with its vibrations, and its single points in four functionals and with spin–orbit coupling, in PySCF, 2 runs (2 to 7 atoms): 26 to 83 s each on 4 vCPUs (AMD EPYC).", "ωB97X-D3(BJ) relaxations of an anion, with its vibrations, and its single points in four functionals and with spin–orbit coupling, in PySCF (7 atoms): 101 s on 4 vCPUs (Intel Xeon).", "ωB97X-D3(BJ) relaxations of an anion, in PySCF (2 atoms): 14 s on 4 vCPUs (AMD EPYC).", "a repeat of two charges' ωB97M-V single points, for the orbital between them, in PySCF (16 atoms): 359 s on 8 vCPUs (AMD EPYC)."]}